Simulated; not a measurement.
{"title": "Selective deposition: MoCl₅ [molybdenum pentachloride] on a layer of the inhibitor Si(nPr)(OMe)₃ [trimethoxy(propyl)silane] on amorphous SiO₂ with 4.1 OH per nm²", "layer": {"each_molecule_binds_by": "Si(nPr)(OMe)₃ + H* → SiC₅H₁₃O₂* + CH₄O", "molecules_in_the_full_cell": 4, "molecules_per_nm2": 2.8, "note": "The layer is taken as given here, whether or not it would form and last at a process's temperature."}, "notation": "A star marks what is bound to the surface, and an inhibitor's group is written as its formula in square brackets.", "series": [{"series": "Selective deposition: MoCl₅ [molybdenum pentachloride] on a layer of Si(nPr)(OMe)₃ [trimethoxy(propyl)silane] on each surface", "what_changes": "the surface"}, {"series": "Selective deposition: each precursor on a layer of Si(nPr)(OMe)₃ [trimethoxy(propyl)silane] on amorphous SiO₂ with 4.1 OH per nm²", "what_changes": "the precursor"}, {"series": "Selective deposition: MoCl₅ [molybdenum pentachloride] on a layer of each inhibitor on amorphous SiO₂ with 4.1 OH per nm²", "what_changes": "the inhibitor"}], "method": {"slab": "The slab was cut from a glass that the learned potential PET-MAD-S 1.6 quenched from the melt, and that r²SCAN+rVV10 relaxed to zero stress. Its lower part is held, and the cut bonds there are capped with H or OH. That potential chose which silanols to condense, and annealed the top, and r²SCAN+rVV10 then chose among several forms. Learned potentials proposed the layer's packing. For this record DFT relaxed all but the 34 held atoms of the slab's 181 (Si₃₃C₂₀H₆₀O₆₈), in a periodic cell of 12.05 by 12.04 Å at 91° (1.45 nm²) that is 32.5 Å high. Those atoms and that height are the full layer's.", "dft": "Plane-wave PAW DFT, with a cutoff of 540 eV (around which the plane waves fade out), the Γ point alone, Gaussian smearing of 0.01 eV and a dipole correction. Each gas is one molecule in a box, at the same cutoff. Structures were converged on r²SCAN+rVV10's own forces, to 0.05 eV/Å, or at worst 0.1, unless a doubt says otherwise, by our optimiser, in which a learned potential only chooses the next point. Each energy is then a single point with a search for lower electronic states, magnetic ones included. The values in HSE06-D3(BJ), optB88-vdW and rev-vdW-DF2 are such single points on r²SCAN+rVV10's structures, and not those methods' own minima or saddles.", "search": "The structures were proposed by the potential PET-MAD (PET-MAD-S 1.6, learned from r²SCAN without spin), with D3(BJ) added. For binding, the whole precursor was dropped on the layer from up to 32 starts, and the lowest were briefly annealed with the layer. A reaction's own start counts as bound too, unless the potential's way in to it has a hump that would hinder it. A lower start behind such a hump is noted, or listed as a reaction if it binds by over 1.8 eV. Each search's energies count from the lowest, in DFT, of a few forms of the layer alone, among them any lower one that it had itself made. These reactions were searched, unless a note says otherwise: the sort that is fastest on the clean face and up to two others, at the roomiest places that the layer leaves, and the likeliest of a few sorts of attack on the inhibitor. For each, the precursor was lowered into the layer from up to 32 starts, held with its bonds half made, and annealed. The lowest structures were climbed to saddles, or scanned along those bonds. Where the top was low, the precursor was also drawn back out by stages, to look for a higher point on its way in. DFT then converged the best path's top and its products, but didn't follow the path between them. A saddle has a negative curvature in DFT along the reacting bonds, and may have soft unstable motions besides. Where none was reached, the top is a structure that springs held, without the springs' energy, which can lie above or below the true saddle. Where the way in has a top too, the values are for the one whose free energy at 500 K is estimated to be higher, and each rate takes whichever is higher by its own method and temperature. A second learned potential also annealed some of the best structures, and its structure is used where DFT found that clearly lower. A lower pose or path, or another reaction altogether, may exist.", "states": "All of these are r²SCAN+rVV10's, unless a key names another method. An atom's number is its place in the cell, and a bonded neighbour is any atom within about 1.3 times the sum of the covalent radii, which at a saddle can be a mere contact. Energies count from the surface before the step, with any arriving gas far away. Atoms' moments are Hirshfeld's. A slab's gap and edges are those of the whole thin slab at its k-points, surface states and underside included, so they aren't the material's own. The dipole is the whole cell's, and is positive where its positive end is on top. The room above a site is the mean distance to the inhibitors' nearest heavy atom from points 1.5, 3 and 4.5 Å above it, each counted up to 6 Å. Positions are those of the precursor and the atoms that hold it, with the vacuum along +z.", "rates": "Rates are by transition-state theory, from each named method's energies on r²SCAN+rVV10's structures, with a value for each temperature. The spread is the range of the methods' logarithms. rev-vdW-DF2 and optB88-vdW are close kin, so their agreement shows little. Gases are ideal, with their translation, rigid rotation, symmetry number and spin. Calculated vibrations are r²SCAN+rVV10's harmonic ones, of the whole molecule and of the surface's light atoms that it engages. A small imaginary one counts as real, and any under 50 cm⁻¹ is raised to that. Vibrations from the clean face are r²SCAN+rVV10's harmonic ones for the same sort of state without the inhibitor, so they leave out any entropy that crowding takes. Estimated vibrations come from a rule of ours, which turns a gas's rigid motions into soft vibrations and is fitted to calculated ones, so their prefactors are only typical ones. On 919 calculated states, most of them outside that fit, it misses the free energy's thermal part by 12% on average (about 13-fold in a rate at 280 °C), and by far more with bulky ligands, so it's shifted to match a like calculated state where there is one. Every site is taken to cover 0.2 nm², to match the calculated one, to ignore its neighbours and to trap each molecule that strikes it while it's empty. Desorption follows from that by detailed balance. “At once” marks a constant over kT/h, about 10¹³ s⁻¹, where this theory fails and no spread is given. A reaction's rate is how fast an unreacted site is converted for good, if that were its only reaction. A product can fall back until its by-product leaves, or until a further step uses it up, which is assumed to take a second. Only the time that a site spends unreacted is counted, so a rate can exceed that step's. The rate includes the wait for a molecule, so it can't exceed the collisions, and methods that all reach that limit may still differ on the barrier. Tunnelling, other conformers and a weakly bound molecule's free gliding are left out, so the spread isn't the whole error. These are single steps on an ideal face, and not rates of growth."}, "known_errors": ["This method's transition states missed our check against measurements: r²SCAN+rVV10 put 18 of 19, mostly of small molecules on silicon and metals, lower against the gas than experiments do, and was off by 0.38 eV on average (76% of their mean size, or 3.7 decades in a rate at 250 °C), and rev-vdW-DF2 by 0.30 eV (59%). A second check judged r²SCAN+rVV10's mean errors by pass marks that we fixed beforehand. Its measurements are mostly of small molecules, and its desorptions mostly of weakly bound ones, near 200 K. The 55 free-energy barriers to desorption from metals were 22% off, mostly too high, which passes, but is no better than guessing one value for all (rev-vdW-DF2 was 30% off, mostly too low, and misses). Without Au and Ag r²SCAN+rVV10's error is 32%, which would miss. The 31 on bare oxides and graphite were 18% off, which passes (rev-vdW-DF2 was 29% off, and misses). The 20 prefactors of desorption were 1.5 decades off, mostly too high, which only just passes, but is no better than guessing one value for all. The 16 free-energy barriers to a first reaction on metals were 26% off, mostly too low, which misses (rev-vdW-DF2 was 26% off, mostly too low, and misses). The 14 free-energy barriers to a layer's decomposition on metals were 51% off, mostly too high, which misses, and is no better than guessing one value for all (rev-vdW-DF2 was 50% off, and misses). The worst was four times too high, in a perfect layer that left its fragments no free site, and 3 more layers gave no value. The 10 chances that a precursor reacts at a collision were 4.2 decades off, too high in 8, which misses, and is no better than guessing one value for all (rev-vdW-DF2 was 4.0 decades off, too high in 8, and misses). About half of those references are our estimates from the dose that saturates a face, whereas the calculation is for its best site. The 12 chances that H₂ or CH₄ reacts at a collision with a metal were 1.6 decades off, too high in 12, which passes (rev-vdW-DF2 was 1.0 decades off, too high in 10, and passes). The 43 full layers' densities were 27% off, which misses. On metals the outcome was right for 42 of 43 molecules that react on heating, and 18 of 27 that leave whole, which misses. Another 5 of its slowest cases hadn't ended. No rate was checked for a precursor of Mo, Ru or Hf, on a native oxide, or for any precursor on a layer.", "The layer is one packing in a small periodic cell, on an ideal slab, and a missing molecule repeats in every cell. A real layer has a range of gaps, and boundaries and dirt, and can spread aside to make room. A co-reactant can also change it, as by hydrolysing a silane's remaining ligands. So these numbers don't say whether a real film grows. No barrier in a layer has been checked against a measurement.", "Forty cases on layers were searched again, from another seed and with twice the effort. In r²SCAN+rVV10, 76 bound states moved by 0.06 eV on average (5% of the binding), and three were lower by 0.2 to 0.9 eV. 126 reactions' tops moved by 0.15 eV (13% of their mean distance from the gas's level): 12 were lower by 0.2 to 1.3 eV, and 14 higher by 0.2 to 1.0. So the fastest rate at 250 °C moved over a hundredfold on 17 of 75 faces. Both searches share their potentials and their rules for sites, and can miss the same path.", "Outside the rates, energies are electronic ones, extrapolated to no smearing, with no zero-point, thermal or entropy terms and no spin–orbit coupling. They hold for this slab and coverage, and the slab's size wasn't varied for this case.", "These are calculated steps on ideal slabs, and no forecast of whether or where a film grows, even where the methods agree. A rule that we built on such steps called 22 of 50 published cases of selective deposition rightly (44%), where always saying “no selectivity” gets 25.", "The SiO₂ slab isn't in its lowest form. The values here count from the slab as it was prepared, unless they say otherwise."], "doubts": ["This is one patch of 1.5 nm² of one glass, whose sites differ from each other and from other patches'. It has strained small rings, and hollows about 5 Å deep."], "on_the_full_layer": {"the_layer_alone": {"room_above_the_roomiest_site_Å": 2.5, "gap_eV": {"r²SCAN+rVV10": 5.31, "HSE06-D3(BJ)": 6.31}, "band_edges_from_the_vacuum_eV": {"r²SCAN+rVV10": {"highest_filled": -6.47, "lowest_empty": -1.16}, "HSE06-D3(BJ)": {"highest_filled": -7.2, "lowest_empty": -0.89}}, "dipole_e_Å": 0.1}, "binding": {"value": {"quantity": "adsorption energy of the whole precursor, which is negative where it binds", "eV": {"r²SCAN+rVV10": -0.54, "HSE06-D3(BJ)": -0.62, "optB88-vdW": -0.68, "rev-vdW-DF2": -0.48}, "agreement": "The slab's 4 methods with dispersion agree on the sign, and span 0.20 eV, or 37% of r²SCAN+rVV10's value."}, "held_by": "no bond or hydrogen bond, going by distances", "shortest_distances_Å": {"its Cl to an inhibitor's H": 2.76}, "height_of_its_Mo_above_the_undisturbed_layer's_highest_heavy_atom_Å": 1.6, "bader_charge_of_the_bound_molecule_e": -0.02}, "reactions": [{"sort": "exchange of its Cl with the face's O–H", "equation": "O–H* + MoCl₅ → O–MoCl₄* + HCl", "outcome": "DFT converged a saddle, which in the learned potential leads from the whole precursor to the products.", "doubts": ["Its way in between the inhibitors wasn't followed all the way from the gas, and may have a higher point."], "values": [{"quantity": "energy of the saddle, from the layer and the gas apart", "eV": {"r²SCAN+rVV10": 2.46, "HSE06-D3(BJ)": 2.54, "optB88-vdW": 2.37, "rev-vdW-DF2": 2.7}, "agreement": "The slab's 4 methods with dispersion agree on the sign, and span 0.33 eV, or 13% of r²SCAN+rVV10's value."}, {"quantity": "barrier, from the bound precursor to the saddle", "eV": {"r²SCAN+rVV10": 3.01, "HSE06-D3(BJ)": 3.16, "optB88-vdW": 3.05, "rev-vdW-DF2": 3.17}, "agreement": "The slab's 4 methods with dispersion span 0.16 eV, or 5% of r²SCAN+rVV10's value."}, {"quantity": "that top less the same reaction's on the clean face, each from its own reactants apart, in its own cell and at its own best site, which needn't be the same one", "eV": {"r²SCAN+rVV10": 2.88, "HSE06-D3(BJ)": 3.05, "optB88-vdW": 2.99, "rev-vdW-DF2": 3.01}, "agreement": "The slab's 4 methods with dispersion agree on the sign, and span 0.17 eV, or 6% of r²SCAN+rVV10's value."}, {"quantity": "reaction energy with its last product in the gas, from the layer and the gas apart", "eV": {"r²SCAN+rVV10": 1.54, "HSE06-D3(BJ)": 1.46, "optB88-vdW": 1.5, "rev-vdW-DF2": 1.78}, "agreement": "The slab's 4 methods with dispersion agree on the sign, and span 0.32 eV, or 21% of r²SCAN+rVV10's value."}], "states": [{"state": "the reaction's top", "energy_eV": 2.46, "lengths_Å": {"H93–Cl183": 1.42, "Mo182–O92": 2.09, "O92–H93": 1.46, "Mo182–Cl183": 2.56}, "height_of_its_Mo_above_the_undisturbed_layer's_highest_heavy_atom_Å": -2.2, "bonded_neighbours_Å": {"O92": "Si72 1.65, Mo182 2.09", "H93": "Cl183 1.42", "Mo182": "O92 2.09, Cl187 2.27, Cl185 2.28, Cl186 2.29, Cl184 2.30, Cl183 2.56", "Cl183": "H93 1.42, Mo182 2.56"}, "bader_charges_e": {"O92": -1.39, "H93": 0.49, "Mo182": 2.18, "Cl183": -0.42}, "moments_muB": {"cell": 1.0, "Mo182": 0.8}, "gap_eV": {"r²SCAN+rVV10": 0.62, "HSE06-D3(BJ)": 1.76}, "dipole_e_Å": -0.5}, {"state": "the surface without what leaves", "energy_eV": 1.54, "lengths_Å": {"Mo182–O92": 1.85}, "height_of_its_Mo_above_the_undisturbed_layer's_highest_heavy_atom_Å": -2.7, "bonded_neighbours_Å": {"O92": "Si72 1.65, Mo182 1.85", "Mo182": "O92 1.85, Cl185 2.23, Cl187 2.30, Cl184 2.32, Cl186 2.33"}, "bader_charges_e": {"O92": -1.29, "Mo182": 2.24}, "moments_muB": {"cell": 1.0, "Mo182": 0.79}, "gap_eV": {"r²SCAN+rVV10": 0.93, "HSE06-D3(BJ)": 2.12}, "dipole_e_Å": -0.66}], "notes_on_the_results": {"doubts": ["In DFT its products didn't keep the equation's bonds while they lay together on the surface, so only their energy apart is given."]}}, {"sort": "an attack across the Si–O bond that anchors the inhibitor", "equation": "O–[C₅H₁₃O₂Si]* + MoCl₅ → O–MoCl₄* + [C₅H₁₃O₂Si]Cl"}], "not_searched": ["The clean face's reaction MoCl₅ → MoCl₄* + Cl* wasn't searched here."], "rates": {"celsius": [250, 400, 550], "gas_pressure_Pa": 10, "log10_collisions_with_a_site_per_second": [4.1, 4.1, 4.0], "the_whole_molecule": {"vibrations": "estimated", "entropy_of_adsorption_J_per_mol_K_at_400_C_and_1_bar": -166, "desorption": {"log10_rate_constant_per_second": {"r²SCAN+rVV10": [12.7, "at once", "at once"], "rev-vdW-DF2": ["at once", "at once", "at once"], "optB88-vdW": [11.4, 12.6, "at once"], "HSE06-D3(BJ)": [11.9, 13.0, "at once"]}}, "log10_share_of_sites_taken_if_it_did_not_react": {"r²SCAN+rVV10": [-8.6, -9.5, -10.1], "rev-vdW-DF2": [-9.2, -10.0, -10.4], "optB88-vdW": [-7.2, -8.5, -9.2], "HSE06-D3(BJ)": [-7.8, -8.9, -9.6], "spread": [2.0, 1.5, 1.2]}}, "reactions": [{"equation": "O–H* + MoCl₅ → O–MoCl₄* + HCl", "vibrations": "from the clean face and estimated", "over_its_transition_state_from_the_bound_molecule": {"log10_prefactor_per_second_at_400_C": 12.2, "log10_rate_constant_per_second": {"r²SCAN+rVV10": [-16.0, -9.7, -5.7], "rev-vdW-DF2": [-17.6, -11.0, -6.8], "optB88-vdW": [-16.4, -10.1, -6.0], "HSE06-D3(BJ)": [-17.5, -10.9, -6.7], "spread": [1.6, 1.3, 1.1]}}, "log10_rate_per_site_per_second_if_it_were_the_only_reaction": {"r²SCAN+rVV10": [-24.5, -19.2, -15.8], "rev-vdW-DF2": [-26.8, -20.9, -17.2], "optB88-vdW": [-23.7, -18.5, -15.2], "HSE06-D3(BJ)": [-25.2, -19.8, -16.2], "spread": [3.1, 2.4, 2.0]}}, {"equation": "O–[C₅H₁₃O₂Si]* + MoCl₅ → O–MoCl₄* + [C₅H₁₃O₂Si]Cl, where the inhibitor's group is in square brackets", "vibrations": "estimated", "over_its_transition_state_from_the_bound_molecule": {"log10_prefactor_per_second_at_400_C": 12.2, "arrhenius_activation_energy_eV_at_400_C": {"r²SCAN+rVV10": 2.28, "rev-vdW-DF2": 2.35, "optB88-vdW": 2.3, "HSE06-D3(BJ)": 2.51}, "log10_rate_constant_per_second": {"r²SCAN+rVV10": [-9.8, -4.9, -1.8], "rev-vdW-DF2": [-10.5, -5.4, -2.2], "optB88-vdW": [-9.9, -5.0, -1.9], "HSE06-D3(BJ)": [-12.0, -6.6, -3.2], "spread": [2.2, 1.7, 1.4]}}, "log10_chance_that_a_colliding_molecule_reacts_before_it_leaves": {"r²SCAN+rVV10": [-22.4, -18.5, -15.9], "rev-vdW-DF2": [-23.8, -19.5, -16.7], "optB88-vdW": [-21.3, -17.6, -15.1], "HSE06-D3(BJ)": [-23.9, -19.6, -16.8], "spread": [2.6, 2.0, 1.7]}, "log10_rate_per_site_per_second_if_it_were_the_only_reaction": {"r²SCAN+rVV10": [-18.3, -14.4, -11.8], "rev-vdW-DF2": [-19.6, -15.4, -12.7], "optB88-vdW": [-17.2, -13.5, -11.1], "HSE06-D3(BJ)": [-19.8, -15.5, -12.7], "spread": [2.6, 2.0, 1.6]}}]}}, "on_the_layer_with_one_molecule_missing": {"the_layer_alone": {"room_above_the_roomiest_site_Å": 3.2, "gap_eV": {"r²SCAN+rVV10": 5.48, "HSE06-D3(BJ)": 6.57}, "band_edges_from_the_vacuum_eV": {"r²SCAN+rVV10": {"highest_filled": -6.61, "lowest_empty": -1.13}, "HSE06-D3(BJ)": {"highest_filled": -7.44, "lowest_empty": -0.87}}, "dipole_e_Å": 0.13}, "binding": {"value": {"quantity": "adsorption energy of the whole precursor, which is negative where it binds", "eV": {"r²SCAN+rVV10": -1.16, "HSE06-D3(BJ)": -1.22, "optB88-vdW": -1.34, "rev-vdW-DF2": -0.99}, "agreement": "The slab's 4 methods with dispersion agree on the sign, and span 0.35 eV, or 30% of r²SCAN+rVV10's value."}, "held_by": "bonding of its Mo to the face's O", "shortest_distances_Å": {"its Mo to the face's O": 2.37}, "height_of_its_Mo_above_the_undisturbed_layer's_highest_heavy_atom_Å": -2.2, "bader_charge_of_the_bound_molecule_e": -0.08}, "reactions": [{"sort": "exchange of its Cl with the face's O–H", "equation": "O–H* + MoCl₅ → O–MoCl₄* + HCl"}, {"sort": "an attack across the Si–O bond that anchors the inhibitor", "equation": "O–[C₅H₁₃O₂Si]* + MoCl₅ → O–MoCl₄* + [C₅H₁₃O₂Si]Cl", "outcome": "DFT converged a saddle, which in the learned potential leads from the whole precursor to the products. On the way in between the inhibitors, the potential found no hump that lay above both its own top of the reaction and a level 1.1 eV under the gas.", "values": [{"quantity": "energy of the saddle, from the layer and the gas apart", "eV": {"r²SCAN+rVV10": 1.29, "HSE06-D3(BJ)": 1.37, "optB88-vdW": 1.05, "rev-vdW-DF2": 1.35}, "agreement": "The slab's 4 methods with dispersion agree on the sign, and span 0.32 eV, or 25% of r²SCAN+rVV10's value."}, {"quantity": "barrier, from the bound precursor to the saddle", "eV": {"r²SCAN+rVV10": 2.45, "HSE06-D3(BJ)": 2.59, "optB88-vdW": 2.39, "rev-vdW-DF2": 2.35}, "agreement": "The slab's 4 methods with dispersion span 0.24 eV, or 10% of r²SCAN+rVV10's value."}, {"quantity": "reaction energy with all the products on the surface, from the layer and the gas apart", "eV": {"r²SCAN+rVV10": -0.31, "HSE06-D3(BJ)": -0.37, "optB88-vdW": -0.5, "rev-vdW-DF2": -0.15}, "agreement": "The slab's 4 methods with dispersion agree on the sign, and span 0.35 eV, or 113% of r²SCAN+rVV10's value."}, {"quantity": "reaction energy with its last product in the gas, from the layer and the gas apart", "eV": {"r²SCAN+rVV10": 0.23, "HSE06-D3(BJ)": 0.08, "optB88-vdW": 0.35, "rev-vdW-DF2": 0.23}, "agreement": "The slab's 4 methods with dispersion agree on the sign, and span 0.27 eV, or 117% of r²SCAN+rVV10's value."}], "states": [{"state": "the reaction's top", "energy_eV": 1.29, "lengths_Å": {"Si141–Cl163": 2.43, "Mo162–O98": 2.23, "Si141–O98": 2.01, "Mo162–Cl163": 2.39}, "height_of_its_Mo_above_the_undisturbed_layer's_highest_heavy_atom_Å": -1.7, "bonded_neighbours_Å": {"O98": "Si79 1.67, Si141 2.01, Mo162 2.23", "Si141": "O158 1.64, O153 1.64, O98 2.01, C144 1.91, Cl163 2.43", "Mo162": "O98 2.23, Cl167 2.27, Cl166 2.27, Cl164 2.27, Cl165 2.30, Cl163 2.39", "Cl163": "Mo162 2.39, Si141 2.43"}, "bader_charges_e": {"O98": -1.53, "Si141": 3.09, "Mo162": 2.16, "Cl163": -0.57}, "moments_muB": {"cell": 1.0, "Mo162": 0.81}, "gap_eV": {"r²SCAN+rVV10": 0.6, "HSE06-D3(BJ)": 1.69}, "dipole_e_Å": -0.13}, {"state": "the products on the surface", "energy_eV": -0.31, "lengths_Å": {"Si141–Cl163": 2.12, "Mo162–O98": 1.85, "Si141–O98": 3.79, "Mo162–Cl163": 2.72}, "height_of_its_Mo_above_the_undisturbed_layer's_highest_heavy_atom_Å": -2.0, "bonded_neighbours_Å": {"O98": "Si79 1.65, Mo162 1.85", "Si141": "O153 1.62, O158 1.62, C144 1.85, Cl163 2.12", "Mo162": "O98 1.85, Cl167 2.24, Cl166 2.29, Cl164 2.30, Cl165 2.36, Cl163 2.72", "Cl163": "Si141 2.12, Mo162 2.72"}, "bader_charges_e": {"O98": -1.3, "Si141": 3.14, "Mo162": 2.24, "Cl163": -0.73}, "moments_muB": {"cell": 1.0, "Mo162": 0.78}, "gap_eV": {"r²SCAN+rVV10": 0.9, "HSE06-D3(BJ)": 2.1}, "dipole_e_Å": -0.28}, {"state": "the surface without what leaves", "energy_eV": 0.23, "lengths_Å": {"Mo162–O98": 1.82}, "height_of_its_Mo_above_the_undisturbed_layer's_highest_heavy_atom_Å": -2.4, "bonded_neighbours_Å": {"O98": "Si79 1.67, Mo162 1.82", "Mo162": "O98 1.82, Cl166 2.24, Cl167 2.24, Cl164 2.33, Cl165 2.34"}, "bader_charges_e": {"O98": -1.26, "Mo162": 2.22}, "moments_muB": {"cell": 1.0, "Mo162": 0.77}, "gap_eV": {"r²SCAN+rVV10": 0.87, "HSE06-D3(BJ)": 2.06}, "dipole_e_Å": -0.23}]}], "not_searched": ["The clean face's reaction MoCl₅ → MoCl₄* + Cl* wasn't searched here."], "rates": {"celsius": [250, 400, 550], "gas_pressure_Pa": 10, "log10_collisions_with_a_site_per_second": [4.1, 4.1, 4.0], "the_whole_molecule": {"vibrations": "estimated", "entropy_of_adsorption_J_per_mol_K_at_400_C_and_1_bar": -194, "desorption": {"log10_prefactor_per_second_at_400_C": 18.0, "arrhenius_activation_energy_eV_at_400_C": {"r²SCAN+rVV10": 1.11, "rev-vdW-DF2": 0.94, "optB88-vdW": 1.29, "HSE06-D3(BJ)": 1.17}, "log10_rate_constant_per_second": {"r²SCAN+rVV10": [7.3, 9.7, 11.2], "rev-vdW-DF2": [8.9, 10.9, 12.2], "optB88-vdW": [5.5, 8.3, 10.1], "HSE06-D3(BJ)": [6.7, 9.2, 10.8], "spread": [3.4, 2.6, 2.1]}}, "log10_share_of_sites_taken_if_it_did_not_react": {"r²SCAN+rVV10": [-3.1, -5.6, -7.1], "rev-vdW-DF2": [-4.8, -6.9, -8.2], "optB88-vdW": [-1.4, -4.2, -6.0], "HSE06-D3(BJ)": [-2.6, -5.1, -6.8], "spread": [3.4, 2.7, 2.2]}}, "reactions": [{"equation": "O–H* + MoCl₅ → O–MoCl₄* + HCl"}, {"equation": "O–[C₅H₁₃O₂Si]* + MoCl₅ → O–MoCl₄* + [C₅H₁₃O₂Si]Cl, where the inhibitor's group is in square brackets", "vibrations": "estimated", "over_its_transition_state_from_the_bound_molecule": {"log10_prefactor_per_second_at_400_C": 13.2, "log10_rate_constant_per_second": {"r²SCAN+rVV10": [-11.0, -5.6, -2.2], "rev-vdW-DF2": [-9.9, -4.8, -1.5], "optB88-vdW": [-10.4, -5.2, -1.8], "HSE06-D3(BJ)": [-12.3, -6.6, -3.0], "spread": [2.4, 1.8, 1.5]}}, "log10_rate_per_site_per_second_if_it_were_the_only_reaction": {"r²SCAN+rVV10": [-14.1, -11.2, -9.3], "rev-vdW-DF2": [-14.7, -11.6, -9.7], "optB88-vdW": [-11.8, -9.4, -7.8], "HSE06-D3(BJ)": [-14.9, -11.8, -9.8], "spread": [3.1, 2.4, 2.0]}}]}}, "run_times": ["annealing of the layer with the learned potential PET-MAD and D3(BJ), 2 runs (161 to 181 atoms): 995 to 1,397 s each on 16 vCPUs (AMD EPYC, Intel Xeon).", "search for the precursor's poses on the layer with the learned potential PET-MAD and D3(BJ), 2 runs (167 to 187 atoms): 845 to 1,208 s each on 16 vCPUs (AMD EPYC).", "search for the precursor's reaction in the layer with the learned potential PET-MAD and D3(BJ), 4 runs (167 to 187 atoms): 2,532 to 4,625 s each on 16 vCPUs (AMD EPYC, Intel Xeon).", "r²SCAN+rVV10 relaxation of a molecule in the DFT code, with the learned potential PET-MAD choosing the steps, 4 runs (2 to 22 atoms): 15 to 104 s each on 8 vCPUs (AMD EPYC).", "r²SCAN+rVV10 single point of a molecule in the DFT code, with a search for lower electronic states, 4 runs (2 to 22 atoms): 16 to 106 s each on 8 vCPUs (AMD EPYC).", "r²SCAN+rVV10 relaxation, with the learned potential PET-MAD choosing the steps, 22 runs (145 to 187 atoms): 30 to 745 s each on 16 vCPUs (AMD EPYC, Intel Xeon).", "anneals by molecular dynamics, and relaxations with a learned potential, and not DFT, 6 runs (167 to 187 atoms): 45 to 141 s each on one shared H100.", "r²SCAN+rVV10 single point, with a search for lower electronic states, 15 runs (145 to 187 atoms): 89 to 288 s each on 16 vCPUs (AMD EPYC, Intel Xeon).", "r²SCAN+rVV10 search for a saddle in the DFT code, with the learned potential PET-MAD choosing the steps, 6 runs (167 to 187 atoms): 375 to 671 s each on 16 vCPUs (AMD EPYC, Intel Xeon).", "rev-vdW-DF2 single point, with a search for lower electronic states, 2 runs (161 to 181 atoms): 65 to 67 s each on 16 vCPUs (AMD EPYC).", "optB88-vdW single point, with a search for lower electronic states, 2 runs (161 to 181 atoms): 68 to 74 s each on 16 vCPUs (AMD EPYC).", "HSE06-D3(BJ) single point, with a search for lower electronic states, 2 runs (161 to 181 atoms): 14 to 16 s each on one H200.", "rev-vdW-DF2 single point of a molecule in the DFT code, with a search for lower electronic states, 4 runs (2 to 22 atoms): 15 to 72 s each on 8 vCPUs (AMD EPYC).", "optB88-vdW single point of a molecule in the DFT code, with a search for lower electronic states, 4 runs (2 to 22 atoms): 11 to 48 s each on 8 vCPUs (AMD EPYC).", "HSE06-D3(BJ) single point of a molecule in the DFT code, with a search for lower electronic states, 2 runs (6 to 22 atoms): 15 to 16 s each on one H200.", "HSE06-D3(BJ) single point of a molecule in the DFT code, with a search for lower electronic states (2 atoms): 14 s on 8 vCPUs (AMD EPYC).", "HSE06-D3(BJ) single point of a molecule in the DFT code, with a search for lower electronic states (22 atoms): 13 s on one H100.", "rev-vdW-DF2 single points on 6 structures in the DFT code, with a search for lower electronic states (187 atoms): 914 s on 16 vCPUs (AMD EPYC).", "optB88-vdW single points on 6 structures in the DFT code, with a search for lower electronic states (187 atoms): 901 s on 16 vCPUs (Intel Xeon).", "HSE06-D3(BJ) single points on 6 structures in the DFT code, with a search for lower electronic states (187 atoms): 119 s on one H200.", "rev-vdW-DF2 single points on 7 structures in the DFT code, with a search for lower electronic states (167 atoms): 905 s on 16 vCPUs (Intel Xeon).", "optB88-vdW single points on 7 structures in the DFT code, with a search for lower electronic states (167 atoms): 922 s on 16 vCPUs (AMD EPYC).", "HSE06-D3(BJ) single points on 7 structures in the DFT code, with a search for lower electronic states (167 atoms): 196 s on one H200.", "r²SCAN+rVV10 force constants by finite differences in the DFT code, 2 runs (161 to 167 atoms): 247 to 1,579 s each on 16 vCPUs (AMD EPYC).", "r²SCAN+rVV10 force constants by finite differences in the DFT code (6 atoms): 446 s on 8 vCPUs (AMD EPYC)."]}